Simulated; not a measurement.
{"material": "amorphous Ga₀.₈Sn₀.₂O₁.₆ on GaN", "family": "amorphous insulators on GaN and silicon carbide", "design": {"channel": "GaN", "host": "Ga", "guest": "Sn", "share": 0.2, "nitrogen": 0}, "what": "one periodic stack of amorphous Ga₀.₈Sn₀.₂O₁.₆ and GaN(0001), with two interfaces", "formula": "Ga160Sn10H18N120O89", "method": "Quenched from the melt with the learned potential PET-MAD, and partly relaxed in r²SCAN with the channel's inner planes held. The barriers use this stack's line-up, HSE06 edges for the channel, and dielectric-dependent PBE0 edges for the vibrating glass. The channel is two mirrored halves, whose backs are capped with hydrogen and face each other across a gap.", "check_against_measurements": {"summary": "Barriers for holes were compared with 18 photoemission values from three groups, mostly of simple oxides on GaN. A change of insulator within one group's values was 0.63 eV off, against 1.03 eV for predicting no change, but among the metal oxides alone it was hardly better than predicting no change. Barriers for electrons failed the same check (1.6 eV off, no better than no change), and oxynitrides, the interface's own dipole and the other properties are unchecked.", "properties": {"barrier for holes": {"bar": "missed, with an error in a change of 0.63 eV, where 0.5 was allowed and predicting no change gives 1.03", "least_change_taken_as_resolved": "0.65 eV"}}, "failed": {"barrier for electrons": "an error in a change of 1.63 eV, against a bar of 0.50 and 1.60 for predicting no change"}}, "known_limit": "Against 12 measured cases on GaN and SiC, ten of this method's conduction edges were within about 0.8 eV, as often high as low. MgO's was about 3 eV too low, and that of an oxide of Al and Ti 1.5 eV too high. So a change in the barrier for electrons between insulators was no better than predicting none.", "caveats": ["By our own rule, a cell is partly crystallised if its cations' strongest Bragg peak is over half a perfect crystal's. Glassy ones have 0.15 to 0.4 of it, and some lie between.", "The hybrid's gaps of these glasses can miss those of real films by about 2 eV either way. Silica's is 9.9 eV against a measured 8.9 (Afanas'ev and Stesmans, 2000), and MgO's barriers on GaN are 2.3 eV for holes and 0.1 for electrons, against a measured 1.2 and 2.8 (Supardan and colleagues, 2019)."], "against_photoemission": "This very pair wasn't compared. In the check's Ga₂O₃ on GaN, the insulator's conduction edge over the channel's valence edge is 0.38 eV below one group's measured value, and the barrier for holes is within 0.1 eV of one group's measured value. This design may miss by another amount.", "quench_ps": 13.8, "partly_crystallised": false, "strongest_bragg_peak_of_the_cations": 0.354, "barriers_ev": {"electrons": -0.035, "holes": 1.034}, "r2scan_gap_at_one_k_point_ev": 1.917, "largest_force_left_ev_angstrom": 0.105, "structure_from_learned_potential": {"lattice_angstrom": [[9.567, 5.524, 0.0], [-9.567, 5.524, 0.0], [0.0, 0.0, 48.032]], "sites_fractional": [["Ga", 0.9952, 0.4942, 0.5851], ["Ga", 0.1611, 0.83, 0.5825], ["Ga", 0.9947, 0.9979, 0.5847], ["Ga", 0.1636, 0.3346, 0.5849], ["Ga", 0.3343, 0.6683, 0.586], ["Ga", 0.3294, 0.1608, 0.5847], ["Ga", 0.4988, 0.5011, 0.5837], ["Ga", 0.6633, 0.8321, 0.5829], ["Ga", 0.4962, 0.9959, 0.583], ["Ga", 0.6627, 0.3306, 0.5848], ["Ga", 0.8288, 0.6627, 0.5834], ["Ga", 0.8345, 0.1653, 0.5843], ["N", 0.164, 0.6626, 0.572], ["N", 0.3291, 0.9975, 0.57], ["N", 0.1646, 0.1657, 0.5722], ["N", 0.3325, 0.5007, 0.5712], ["N", 0.4969, 0.8306, 0.5698], ["N", 0.4954, 0.3304, 0.5716], ["N", 0.6644, 0.665, 0.5702], ["N", 0.8303, 0.9973, 0.57], ["N", 0.665, 0.1655, 0.5717], ["N", 0.8292, 0.4962, 0.5709], ["N", 0.9945, 0.8307, 0.5704], ["N", 0.9984, 0.3324, 0.57], ["Ga", 0.1666, 0.6654, 0.5308], ["Ga", 0.3329, 0.0, 0.5298], ["Ga", 0.1664, 0.1668, 0.5309], ["Ga", 0.333, 0.5004, 0.5306], ["Ga", 0.4993, 0.8324, 0.5299], ["Ga", 0.4995, 0.3329, 0.5306], ["Ga", 0.6665, 0.6666, 0.5299], ["Ga", 0.8331, 0.9998, 0.53], ["Ga", 0.6671, 0.1668, 0.5306], ["Ga", 0.8331, 0.4994, 0.5304], ["Ga", 0.999, 0.8333, 0.53], ["Ga", 0.9999, 0.3333, 0.5302], ["N", 0.0, 0.5, 0.5167], ["N", 0.1667, 0.8333, 0.5167], ["N", 0.0, 0.0, 0.5167], ["N", 0.1667, 0.3333, 0.5167], ["N", 0.3333, 0.6667, 0.5167], ["N", 0.3333, 0.1667, 0.5167], ["N", 0.5, 0.5, 0.5167], ["N", 0.6667, 0.8333, 0.5167], ["N", 0.5, 0.0, 0.5167], ["N", 0.6667, 0.3333, 0.5167], ["N", 0.8333, 0.6667, 0.5167], ["N", 0.8333, 0.1667, 0.5167], ["Ga", 0.0, 0.5, 0.476], ["Ga", 0.1667, 0.8333, 0.476], ["Ga", 0.0, 0.0, 0.476], ["Ga", 0.1667, 0.3333, 0.476], ["Ga", 0.3333, 0.6667, 0.476], ["Ga", 0.3333, 0.1667, 0.476], ["Ga", 0.5, 0.5, 0.476], ["Ga", 0.6667, 0.8333, 0.476], ["Ga", 0.5, 0.0, 0.476], ["Ga", 0.6667, 0.3333, 0.476], ["Ga", 0.8333, 0.6667, 0.476], ["Ga", 0.8333, 0.1667, 0.476], ["N", 0.1667, 0.6667, 0.4627], ["N", 0.3333, 1.0, 0.4627], ["N", 0.1667, 0.1667, 0.4627], ["N", 0.3333, 0.5, 0.4627], ["N", 0.5, 0.8333, 0.4627], ["N", 0.5, 0.3333, 0.4627], ["N", 0.6667, 0.6667, 0.4627], ["N", 0.8333, 1.0, 0.4627], ["N", 0.6667, 0.1667, 0.4627], ["N", 0.8333, 0.5, 0.4627], ["N", 0.0, 0.8333, 0.4627], ["N", 1.0, 0.3333, 0.4627], ["Ga", 0.1667, 0.6667, 0.4219], ["Ga", 0.3333, 1.0, 0.4219], ["Ga", 0.1667, 0.1667, 0.4219], ["Ga", 0.3333, 0.5, 0.4219], ["Ga", 0.5, 0.8333, 0.4219], ["Ga", 0.5, 0.3333, 0.4219], ["Ga", 0.6667, 0.6667, 0.4219], ["Ga", 0.8333, 1.0, 0.4219], ["Ga", 0.6667, 0.1667, 0.4219], ["Ga", 0.8333, 0.5, 0.4219], ["Ga", 0.0, 0.8333, 0.4219], ["Ga", 1.0, 0.3333, 0.4219], ["N", 0.0, 0.5, 0.4086], ["N", 0.1667, 0.8333, 0.4086], ["N", 0.0, 0.0, 0.4086], ["N", 0.1667, 0.3333, 0.4086], ["N", 0.3333, 0.6667, 0.4086], ["N", 0.3333, 0.1667, 0.4086], ["N", 0.5, 0.5, 0.4086], ["N", 0.6667, 0.8333, 0.4086], ["N", 0.5, 0.0, 0.4086], ["N", 0.6667, 0.3333, 0.4086], ["N", 0.8333, 0.6667, 0.4086], ["N", 0.8333, 0.1667, 0.4086], ["Ga", 0.0, 0.5, 0.3679], ["Ga", 0.1667, 0.8333, 0.3679], ["Ga", 0.0, 0.0, 0.3679], ["Ga", 0.1667, 0.3333, 0.3679], ["Ga", 0.3333, 0.6667, 0.3679], ["Ga", 0.3333, 0.1667, 0.3679], ["Ga", 0.5, 0.5, 0.3679], ["Ga", 0.6667, 0.8333, 0.3679], ["Ga", 0.5, 0.0, 0.3679], ["Ga", 0.6667, 0.3333, 0.3679], ["Ga", 0.8333, 0.6667, 0.3679], ["Ga", 0.8333, 0.1667, 0.3679], ["N", 0.1667, 0.6667, 0.3545], ["N", 0.3333, 1.0, 0.3545], ["N", 0.1667, 0.1667, 0.3545], ["N", 0.3333, 0.5, 0.3545], ["N", 0.5, 0.8333, 0.3545], ["N", 0.5, 0.3333, 0.3545], ["N", 0.6667, 0.6667, 0.3545], ["N", 0.8333, 1.0, 0.3545], ["N", 0.6667, 0.1667, 0.3545], ["N", 0.8333, 0.5, 0.3545], ["N", 0.0, 0.8333, 0.3545], ["N", 1.0, 0.3333, 0.3545], ["H", 0.3333, 1.0, 0.3333], ["H", 0.1667, 0.1667, 0.3333], ["H", 0.3333, 0.5, 0.3333], ["H", 0.5, 0.8333, 0.3333], ["H", 0.6667, 0.6667, 0.3333], ["H", 0.6667, 0.1667, 0.3333], ["H", 0.8333, 0.5, 0.3333], ["H", 0.0, 0.8333, 0.3333], ["H", 1.0, 0.3333, 0.3333], ["Ga", 0.003, 0.4997, 0.9986], ["Ga", 0.1702, 0.8388, 0.9982], ["Ga", 0.0018, 0.0001, 0.0009], ["Ga", 0.1649, 0.3311, 0.0014], ["Ga", 0.3451, 0.6628, 0.9995], ["Ga", 0.3339, 0.172, 0.0006], ["Ga", 0.4961, 0.5144, 0.9995], ["Ga", 0.6726, 0.8376, 0.0002], ["Ga", 0.4993, 0.0042, 0.0021], ["Ga", 0.6685, 0.3333, 0.9995], ["Ga", 0.8398, 0.669, 0.0005], ["Ga", 0.8317, 0.1668, 0.0018], ["N", 0.1746, 0.6692, 0.0101], ["N", 0.3323, 0.0037, 0.0141], ["N", 0.1661, 0.1665, 0.0143], ["N", 0.3275, 0.4943, 0.0156], ["N", 0.5033, 0.8365, 0.0129], ["N", 0.5035, 0.344, 0.0112], ["N", 0.6708, 0.6689, 0.0127], ["N", 0.8365, 0.0025, 0.0141], ["N", 0.6671, 0.1687, 0.0147], ["N", 0.8367, 0.5, 0.013], ["N", 0.0041, 0.8351, 0.0139], ["N", 0.9993, 0.3342, 0.0137], ["Ga", 0.1679, 0.6672, 0.0527], ["Ga", 0.3324, 0.0001, 0.0542], ["Ga", 0.1666, 0.1665, 0.0544], ["Ga", 0.3326, 0.4991, 0.0551], ["Ga", 0.5005, 0.8337, 0.0539], ["Ga", 0.5008, 0.3352, 0.0531], ["Ga", 0.6674, 0.6666, 0.0538], ["Ga", 0.834, 0.0002, 0.0544], ["Ga", 0.6669, 0.1672, 0.0547], ["Ga", 0.834, 0.4997, 0.0536], ["Ga", 0.001, 0.8338, 0.0541], ["Ga", 0.0001, 0.3339, 0.0541], ["N", 0.0, 0.5, 0.0674], ["N", 0.1667, 0.8333, 0.0674], ["N", 0.0, 0.0, 0.0674], ["N", 0.1667, 0.3333, 0.0674], ["N", 0.3333, 0.6667, 0.0674], ["N", 0.3333, 0.1667, 0.0674], ["N", 0.5, 0.5, 0.0674], ["N", 0.6667, 0.8333, 0.0674], ["N", 0.5, 0.0, 0.0674], ["N", 0.6667, 0.3333, 0.0674], ["N", 0.8333, 0.6667, 0.0674], ["N", 0.8333, 0.1667, 0.0674], ["Ga", 0.0, 0.5, 0.1081], ["Ga", 0.1667, 0.8333, 0.1081], ["Ga", 0.0, 0.0, 0.1081], ["Ga", 0.1667, 0.3333, 0.1081], ["Ga", 0.3333, 0.6667, 0.1081], ["Ga", 0.3333, 0.1667, 0.1081], ["Ga", 0.5, 0.5, 0.1081], ["Ga", 0.6667, 0.8333, 0.1081], ["Ga", 0.5, 0.0, 0.1081], ["Ga", 0.6667, 0.3333, 0.1081], ["Ga", 0.8333, 0.6667, 0.1081], ["Ga", 0.8333, 0.1667, 0.1081], ["N", 0.1667, 0.6667, 0.1215], ["N", 0.3333, 1.0, 0.1215], ["N", 0.1667, 0.1667, 0.1215], ["N", 0.3333, 0.5, 0.1215], ["N", 0.5, 0.8333, 0.1215], ["N", 0.5, 0.3333, 0.1215], ["N", 0.6667, 0.6667, 0.1215], ["N", 0.8333, 1.0, 0.1215], ["N", 0.6667, 0.1667, 0.1215], ["N", 0.8333, 0.5, 0.1215], ["N", 0.0, 0.8333, 0.1215], ["N", 1.0, 0.3333, 0.1215], ["Ga", 0.1667, 0.6667, 0.1622], ["Ga", 0.3333, 1.0, 0.1622], ["Ga", 0.1667, 0.1667, 0.1622], ["Ga", 0.3333, 0.5, 0.1622], ["Ga", 0.5, 0.8333, 0.1622], ["Ga", 0.5, 0.3333, 0.1622], ["Ga", 0.6667, 0.6667, 0.1622], ["Ga", 0.8333, 1.0, 0.1622], ["Ga", 0.6667, 0.1667, 0.1622], ["Ga", 0.8333, 0.5, 0.1622], ["Ga", 0.0, 0.8333, 0.1622], ["Ga", 1.0, 0.3333, 0.1622], ["N", 0.0, 0.5, 0.1755], ["N", 0.1667, 0.8333, 0.1755], ["N", 0.0, 0.0, 0.1755], ["N", 0.1667, 0.3333, 0.1755], ["N", 0.3333, 0.6667, 0.1755], ["N", 0.3333, 0.1667, 0.1755], ["N", 0.5, 0.5, 0.1755], ["N", 0.6667, 0.8333, 0.1755], ["N", 0.5, 0.0, 0.1755], ["N", 0.6667, 0.3333, 0.1755], ["N", 0.8333, 0.6667, 0.1755], ["N", 0.8333, 0.1667, 0.1755], ["Ga", 0.0, 0.5, 0.2163], ["Ga", 0.1667, 0.8333, 0.2163], ["Ga", 0.0, 0.0, 0.2163], ["Ga", 0.1667, 0.3333, 0.2163], ["Ga", 0.3333, 0.6667, 0.2163], ["Ga", 0.3333, 0.1667, 0.2163], ["Ga", 0.5, 0.5, 0.2163], ["Ga", 0.6667, 0.8333, 0.2163], ["Ga", 0.5, 0.0, 0.2163], ["Ga", 0.6667, 0.3333, 0.2163], ["Ga", 0.8333, 0.6667, 0.2163], ["Ga", 0.8333, 0.1667, 0.2163], ["N", 0.1667, 0.6667, 0.2296], ["N", 0.3333, 1.0, 0.2296], ["N", 0.1667, 0.1667, 0.2296], ["N", 0.3333, 0.5, 0.2296], ["N", 0.5, 0.8333, 0.2296], ["N", 0.5, 0.3333, 0.2296], ["N", 0.6667, 0.6667, 0.2296], ["N", 0.8333, 1.0, 0.2296], ["N", 0.6667, 0.1667, 0.2296], ["N", 0.8333, 0.5, 0.2296], ["N", 0.0, 0.8333, 0.2296], ["N", 1.0, 0.3333, 0.2296], ["H", 0.3333, 1.0, 0.2509], ["H", 0.1667, 0.1667, 0.2509], ["H", 0.3333, 0.5, 0.2509], ["H", 0.5, 0.8333, 0.2509], ["H", 0.6667, 0.6667, 0.2509], ["H", 0.6667, 0.1667, 0.2509], ["H", 0.8333, 0.5, 0.2509], ["H", 0.0, 0.8333, 0.2509], ["H", 1.0, 0.3333, 0.2509], ["O", 0.9417, 0.5404, 0.8643], ["O", 0.2288, 0.8301, 0.819], ["Ga", 0.3624, 0.9491, 0.8444], ["O", 0.006, 0.175, 0.9234], ["Sn", 0.5587, 0.4478, 0.8921], ["Ga", 0.6813, 0.5139, 0.7065], ["O", 0.005, 0.0004, 0.962], ["O", 0.347, 0.1471, 0.6242], ["O", 0.1203, 0.4705, 0.8111], ["O", 0.2573, 0.822, 0.8765], ["Ga", 0.3073, 0.5122, 0.6447], ["Ga", 0.9612, 0.3389, 0.7934], ["Ga", 0.6523, 0.6795, 0.6437], ["O", 0.9436, 0.1573, 0.6707], ["O", 0.671, 0.4991, 0.9263], ["Ga", 0.7696, 0.1456, 0.6854], ["O", 0.8066, 0.4643, 0.7134], ["Ga", 0.3332, 0.0345, 0.9436], ["Sn", 0.7214, 0.0395, 0.8499], ["Ga", 0.8442, 0.6204, 0.842], ["O", 0.4511, 0.4441, 0.7886], ["Ga", 0.1592, 0.1687, 0.9431], ["O", 0.8744, 0.8634, 0.918], ["Ga", 0.4224, 0.0468, 0.6955], ["Ga", 0.3318, 0.9176, 0.7585], ["Ga", 0.6092, 0.7827, 0.8019], ["O", 0.8482, 0.2151, 0.8665], ["Ga", 0.0829, 0.8548, 0.8026], ["O", 0.4373, 0.7439, 0.8131], ["O", 0.5044, 0.1151, 0.8212], ["O", 0.9708, 0.1919, 0.7756], ["O", 0.6645, 0.687, 0.8239], ["Sn", 0.6568, 0.1482, 0.938], ["Ga", 0.9482, 0.471, 0.7319], ["O", 0.8887, 0.6769, 0.9637], ["O", 0.6721, 0.9831, 0.6634], ["O", 0.1942, 0.9598, 0.773], ["O", 0.6504, 0.4876, 0.6676], ["Ga", 0.8092, 0.7738, 0.7438], ["O", 0.7409, 0.5939, 0.7613], ["O", 0.5082, 0.5077, 0.6231], ["O", 0.4474, 0.6227, 0.9708], ["O", 0.8187, 0.6518, 0.6224], ["Ga", 0.0661, 0.7165, 0.8808], ["O", 0.163, 0.1724, 0.7246], ["O", 0.1082, 0.6222, 0.7139], ["Sn", 0.5396, 0.753, 0.9372], ["Ga", 0.8077, 0.5085, 0.7863], ["Ga", 0.5153, 0.686, 0.7052], ["O", 0.1477, 0.8423, 0.6207], ["O", 0.6415, 0.3186, 0.8764], ["O", 0.3819, 0.9097, 0.6689], ["O", 0.9965, 0.4738, 0.9596], ["O", 0.4693, 0.3872, 0.851], ["Ga", 0.0683, 0.7502, 0.6973], ["Ga", 0.9926, 0.3114, 0.9447], ["O", 0.7082, 0.4629, 0.8213], ["Ga", 0.6226, 0.1747, 0.7904], ["O", 0.6018, 0.1134, 0.7069], ["Ga", 0.1771, 0.5045, 0.704], ["O", 0.1532, 0.474, 0.6671], ["O", 0.5003, 0.6792, 0.6662], ["O", 0.4095, 0.2, 0.6816], ["O", 0.3537, 0.096, 0.8619], ["Ga", 0.989, 0.1745, 0.7363], ["O", 0.5716, 0.6682, 0.9038], ["O", 0.6414, 0.3296, 0.7724], ["O", 0.865, 0.1594, 0.621], ["O", 0.4923, 0.0344, 0.9649], ["O", 0.7879, 0.2398, 0.8093], ["Sn", 0.4781, 0.3268, 0.6455], ["O", 0.184, 0.0341, 0.9192], ["O", 0.3188, 0.178, 0.9625], ["O", 0.9447, 0.6716, 0.8065], ["O", 0.8115, 0.8233, 0.6621], ["O", 0.9481, 0.65, 0.6679], ["O", 0.6975, 0.3247, 0.9618], ["O", 0.4693, 0.0724, 0.915], ["O", 0.3437, 0.3777, 0.6642], ["O", 0.9893, 0.8014, 0.8578], ["Ga", 0.0115, 0.8401, 0.9392], ["O", 0.1653, 0.3647, 0.6223], ["O", 0.7065, 0.8566, 0.9622], ["Ga", 0.422, 0.8988, 0.898], ["O", 0.3838, 0.7746, 0.9256], ["O", 0.3561, 0.6771, 0.6245], ["O", 0.154, 0.3213, 0.963], ["O", 0.9902, 0.9558, 0.8119], ["O", 0.0369, 0.3622, 0.7259], ["O", 0.4625, 0.964, 0.6201], ["O", 0.1387, 0.9097, 0.6737], ["Ga", 0.6195, 0.9961, 0.7333], ["Sn", 0.3299, 0.3145, 0.7035], ["Ga", 0.9949, 0.3153, 0.6455], ["O", 0.8283, 0.1618, 0.9626], ["O", 0.9996, 0.687, 0.9167], ["Ga", 0.884, 0.0008, 0.7867], ["O", 0.6527, 0.8258, 0.6212], ["O", 0.8067, 0.0921, 0.7226], ["O", 0.6775, 0.6785, 0.7146], ["Ga", 0.5056, 0.8531, 0.6453], ["O", 0.7199, 0.8414, 0.7696], ["O", 0.978, 0.9805, 0.6229], ["Ga", 0.5551, 0.4297, 0.7622], ["O", 0.9566, 0.9791, 0.7508], ["O", 0.3432, 0.509, 0.7134], ["O", 0.1799, 0.8745, 0.9602], ["O", 0.2502, 0.7321, 0.7638], ["Sn", 0.2448, 0.6636, 0.8011], ["O", 0.9879, 0.7996, 0.7262], ["O", 0.7299, 0.6107, 0.8726], ["Ga", 0.5525, 0.5016, 0.8205], ["Ga", 0.3099, 0.9638, 0.6396], ["Ga", 0.9826, 0.966, 0.8511], ["Ga", 0.8366, 0.0035, 0.6452], ["Sn", 0.981, 0.8244, 0.6452], ["O", 0.2939, 0.9797, 0.7248], ["O", 0.5293, 0.0214, 0.7652], ["O", 0.8411, 0.3216, 0.6677], ["Sn", 0.8445, 0.508, 0.9387], ["O", 0.5206, 0.9497, 0.8633], ["O", 0.3669, 0.3096, 0.9051], ["O", 0.8373, 0.3345, 0.917], ["O", 0.9624, 0.4612, 0.6226], ["O", 0.9337, 0.4621, 0.7699], ["Ga", 0.826, 0.3583, 0.8771], ["O", 0.6476, 0.3387, 0.6241], ["O", 0.68, 0.9894, 0.9205], ["Sn", 0.8214, 0.4711, 0.6482], ["O", 0.8027, 0.9208, 0.8649], ["O", 0.1084, 0.1258, 0.8654], ["O", 0.5015, 0.8174, 0.724], ["Ga", 0.517, 0.247, 0.8468], ["Ga", 0.2534, 0.1477, 0.8855], ["Ga", 0.7518, 0.7694, 0.8891], ["O", 0.7327, 0.9741, 0.8124], ["Ga", 0.8497, 0.0022, 0.9366], ["Ga", 0.1234, 0.9835, 0.738], ["O", 0.509, 0.3899, 0.725]]}, "structure_after_r2scan": {"lattice_angstrom": [[9.567, 5.524, 0.0], [-9.567, 5.524, 0.0], [0.0, 0.0, 48.032]], "sites_fractional": [["Ga", 0.9959, 0.4946, 0.5847], ["Ga", 0.162, 0.8303, 0.5822], ["Ga", 0.9953, 0.9982, 0.5842], ["Ga", 0.1639, 0.3346, 0.5845], ["Ga", 0.3349, 0.6683, 0.5859], ["Ga", 0.33, 0.1607, 0.5849], ["Ga", 0.4991, 0.5012, 0.5836], ["Ga", 0.6639, 0.8325, 0.5828], ["Ga", 0.4958, 0.9957, 0.5833], ["Ga", 0.6635, 0.3309, 0.5848], ["Ga", 0.8294, 0.6629, 0.5831], ["Ga", 0.8351, 0.1655, 0.5841], ["N", 0.1648, 0.6629, 0.5718], ["N", 0.3298, 0.998, 0.57], ["N", 0.1655, 0.1659, 0.5721], ["N", 0.3331, 0.5009, 0.5711], ["N", 0.4975, 0.8312, 0.5699], ["N", 0.4961, 0.3307, 0.5717], ["N", 0.6648, 0.6652, 0.5703], ["N", 0.8308, 0.9976, 0.5699], ["N", 0.665, 0.1653, 0.5719], ["N", 0.8296, 0.4963, 0.5709], ["N", 0.9951, 0.8308, 0.5702], ["N", 0.9988, 0.3326, 0.5699], ["Ga", 0.1667, 0.6655, 0.5307], ["Ga", 0.3332, 0.0002, 0.5298], ["Ga", 0.1666, 0.1669, 0.5308], ["Ga", 0.3332, 0.5005, 0.5306], ["Ga", 0.4993, 0.8326, 0.5299], ["Ga", 0.4995, 0.3329, 0.5306], ["Ga", 0.6665, 0.6667, 0.5299], ["Ga", 0.8332, 0.9999, 0.5299], ["Ga", 0.6669, 0.1666, 0.5307], ["Ga", 0.8331, 0.4993, 0.5303], ["Ga", 0.9991, 0.8333, 0.5299], ["Ga", 0.0, 0.3334, 0.5301], ["N", 0.0, 0.5, 0.5167], ["N", 0.1667, 0.8333, 0.5167], ["N", 0.0, 0.0, 0.5167], ["N", 0.1667, 0.3333, 0.5167], ["N", 0.3333, 0.6667, 0.5167], ["N", 0.3333, 0.1667, 0.5167], ["N", 0.5, 0.5, 0.5167], ["N", 0.6667, 0.8333, 0.5167], ["N", 0.5, 0.0, 0.5167], ["N", 0.6667, 0.3333, 0.5167], ["N", 0.8333, 0.6667, 0.5167], ["N", 0.8333, 0.1667, 0.5167], ["Ga", 0.0, 0.5, 0.476], ["Ga", 0.1667, 0.8333, 0.476], ["Ga", 0.0, 0.0, 0.476], ["Ga", 0.1667, 0.3333, 0.476], ["Ga", 0.3333, 0.6667, 0.476], ["Ga", 0.3333, 0.1667, 0.476], ["Ga", 0.5, 0.5, 0.476], ["Ga", 0.6667, 0.8333, 0.476], ["Ga", 0.5, 0.0, 0.476], ["Ga", 0.6667, 0.3333, 0.476], ["Ga", 0.8333, 0.6667, 0.476], ["Ga", 0.8333, 0.1667, 0.476], ["N", 0.1667, 0.6667, 0.4627], ["N", 0.3333, 1.0, 0.4627], ["N", 0.1667, 0.1667, 0.4627], ["N", 0.3333, 0.5, 0.4627], ["N", 0.5, 0.8333, 0.4627], ["N", 0.5, 0.3333, 0.4627], ["N", 0.6667, 0.6667, 0.4627], ["N", 0.8333, 1.0, 0.4627], ["N", 0.6667, 0.1667, 0.4627], ["N", 0.8333, 0.5, 0.4627], ["N", 0.0, 0.8333, 0.4627], ["N", 1.0, 0.3333, 0.4627], ["Ga", 0.1667, 0.6667, 0.4219], ["Ga", 0.3333, 1.0, 0.4219], ["Ga", 0.1667, 0.1667, 0.4219], ["Ga", 0.3333, 0.5, 0.4219], ["Ga", 0.5, 0.8333, 0.4219], ["Ga", 0.5, 0.3333, 0.4219], ["Ga", 0.6667, 0.6667, 0.4219], ["Ga", 0.8333, 1.0, 0.4219], ["Ga", 0.6667, 0.1667, 0.4219], ["Ga", 0.8333, 0.5, 0.4219], ["Ga", 0.0, 0.8333, 0.4219], ["Ga", 1.0, 0.3333, 0.4219], ["N", 0.0, 0.5, 0.4086], ["N", 0.1667, 0.8333, 0.4086], ["N", 0.0, 0.0, 0.4086], ["N", 0.1667, 0.3333, 0.4086], ["N", 0.3333, 0.6667, 0.4086], ["N", 0.3333, 0.1667, 0.4086], ["N", 0.5, 0.5, 0.4086], ["N", 0.6667, 0.8333, 0.4086], ["N", 0.5, 0.0, 0.4086], ["N", 0.6667, 0.3333, 0.4086], ["N", 0.8333, 0.6667, 0.4086], ["N", 0.8333, 0.1667, 0.4086], ["Ga", 0.0, 0.5, 0.3679], ["Ga", 0.1667, 0.8333, 0.3679], ["Ga", 0.0, 0.0, 0.3679], ["Ga", 0.1667, 0.3333, 0.3679], ["Ga", 0.3333, 0.6667, 0.3679], ["Ga", 0.3333, 0.1667, 0.3679], ["Ga", 0.5, 0.5, 0.3679], ["Ga", 0.6667, 0.8333, 0.3679], ["Ga", 0.5, 0.0, 0.3679], ["Ga", 0.6667, 0.3333, 0.3679], ["Ga", 0.8333, 0.6667, 0.3679], ["Ga", 0.8333, 0.1667, 0.3679], ["N", 0.1667, 0.6667, 0.3545], ["N", 0.3333, 1.0, 0.3545], ["N", 0.1667, 0.1667, 0.3545], ["N", 0.3333, 0.5, 0.3545], ["N", 0.5, 0.8333, 0.3545], ["N", 0.5, 0.3333, 0.3545], ["N", 0.6667, 0.6667, 0.3545], ["N", 0.8333, 1.0, 0.3545], ["N", 0.6667, 0.1667, 0.3545], ["N", 0.8333, 0.5, 0.3545], ["N", 0.0, 0.8333, 0.3545], ["N", 1.0, 0.3333, 0.3545], ["H", 0.3333, 1.0, 0.3333], ["H", 0.1667, 0.1667, 0.3333], ["H", 0.3333, 0.5, 0.3333], ["H", 0.5, 0.8333, 0.3333], ["H", 0.6667, 0.6667, 0.3333], ["H", 0.6667, 0.1667, 0.3333], ["H", 0.8333, 0.5, 0.3333], ["H", 0.0, 0.8333, 0.3333], ["H", 1.0, 0.3333, 0.3333], ["Ga", 0.0041, 0.5, 0.9987], ["Ga", 0.1714, 0.8393, 0.9982], ["Ga", 0.0028, 0.0005, 0.0009], ["Ga", 0.1656, 0.3315, 0.0013], ["Ga", 0.3458, 0.6625, 0.9995], ["Ga", 0.3345, 0.1723, 0.0006], ["Ga", 0.4968, 0.5133, 0.9996], ["Ga", 0.6736, 0.8383, 0.9998], ["Ga", 0.5001, 0.0044, 0.0019], ["Ga", 0.6695, 0.3334, 0.9993], ["Ga", 0.8407, 0.6692, 0.0005], ["Ga", 0.8328, 0.1673, 0.0017], ["N", 0.1756, 0.6698, 0.0101], ["N", 0.3335, 0.0042, 0.014], ["N", 0.167, 0.167, 0.0143], ["N", 0.3287, 0.4948, 0.0156], ["N", 0.5042, 0.8363, 0.0127], ["N", 0.5047, 0.3438, 0.0112], ["N", 0.6715, 0.6696, 0.0125], ["N", 0.8372, 0.0028, 0.0139], ["N", 0.6682, 0.169, 0.0145], ["N", 0.8376, 0.5002, 0.013], ["N", 0.0052, 0.8356, 0.0138], ["N", 0.0001, 0.3345, 0.0137], ["Ga", 0.168, 0.6674, 0.0527], ["Ga", 0.3325, 0.0002, 0.0542], ["Ga", 0.1666, 0.1666, 0.0544], ["Ga", 0.3325, 0.499, 0.0552], ["Ga", 0.5006, 0.8338, 0.0538], ["Ga", 0.501, 0.3352, 0.0532], ["Ga", 0.6675, 0.6669, 0.0537], ["Ga", 0.8341, 0.0004, 0.0543], ["Ga", 0.667, 0.1673, 0.0546], ["Ga", 0.834, 0.4997, 0.0536], ["Ga", 0.0012, 0.8339, 0.0541], ["Ga", 0.0002, 0.3339, 0.0541], ["N", 0.0, 0.5, 0.0674], ["N", 0.1667, 0.8333, 0.0674], ["N", 0.0, 0.0, 0.0674], ["N", 0.1667, 0.3333, 0.0674], ["N", 0.3333, 0.6667, 0.0674], ["N", 0.3333, 0.1667, 0.0674], ["N", 0.5, 0.5, 0.0674], ["N", 0.6667, 0.8333, 0.0674], ["N", 0.5, 0.0, 0.0674], ["N", 0.6667, 0.3333, 0.0674], ["N", 0.8333, 0.6667, 0.0674], ["N", 0.8333, 0.1667, 0.0674], ["Ga", 0.0, 0.5, 0.1081], ["Ga", 0.1667, 0.8333, 0.1081], ["Ga", 0.0, 0.0, 0.1081], ["Ga", 0.1667, 0.3333, 0.1081], ["Ga", 0.3333, 0.6667, 0.1081], ["Ga", 0.3333, 0.1667, 0.1081], ["Ga", 0.5, 0.5, 0.1081], ["Ga", 0.6667, 0.8333, 0.1081], ["Ga", 0.5, 0.0, 0.1081], ["Ga", 0.6667, 0.3333, 0.1081], ["Ga", 0.8333, 0.6667, 0.1081], ["Ga", 0.8333, 0.1667, 0.1081], ["N", 0.1667, 0.6667, 0.1215], ["N", 0.3333, 1.0, 0.1215], ["N", 0.1667, 0.1667, 0.1215], ["N", 0.3333, 0.5, 0.1215], ["N", 0.5, 0.8333, 0.1215], ["N", 0.5, 0.3333, 0.1215], ["N", 0.6667, 0.6667, 0.1215], ["N", 0.8333, 1.0, 0.1215], ["N", 0.6667, 0.1667, 0.1215], ["N", 0.8333, 0.5, 0.1215], ["N", 0.0, 0.8333, 0.1215], ["N", 1.0, 0.3333, 0.1215], ["Ga", 0.1667, 0.6667, 0.1622], ["Ga", 0.3333, 1.0, 0.1622], ["Ga", 0.1667, 0.1667, 0.1622], ["Ga", 0.3333, 0.5, 0.1622], ["Ga", 0.5, 0.8333, 0.1622], ["Ga", 0.5, 0.3333, 0.1622], ["Ga", 0.6667, 0.6667, 0.1622], ["Ga", 0.8333, 1.0, 0.1622], ["Ga", 0.6667, 0.1667, 0.1622], ["Ga", 0.8333, 0.5, 0.1622], ["Ga", 0.0, 0.8333, 0.1622], ["Ga", 1.0, 0.3333, 0.1622], ["N", 0.0, 0.5, 0.1755], ["N", 0.1667, 0.8333, 0.1755], ["N", 0.0, 0.0, 0.1755], ["N", 0.1667, 0.3333, 0.1755], ["N", 0.3333, 0.6667, 0.1755], ["N", 0.3333, 0.1667, 0.1755], ["N", 0.5, 0.5, 0.1755], ["N", 0.6667, 0.8333, 0.1755], ["N", 0.5, 0.0, 0.1755], ["N", 0.6667, 0.3333, 0.1755], ["N", 0.8333, 0.6667, 0.1755], ["N", 0.8333, 0.1667, 0.1755], ["Ga", 0.0, 0.5, 0.2163], ["Ga", 0.1667, 0.8333, 0.2163], ["Ga", 0.0, 0.0, 0.2163], ["Ga", 0.1667, 0.3333, 0.2163], ["Ga", 0.3333, 0.6667, 0.2163], ["Ga", 0.3333, 0.1667, 0.2163], ["Ga", 0.5, 0.5, 0.2163], ["Ga", 0.6667, 0.8333, 0.2163], ["Ga", 0.5, 0.0, 0.2163], ["Ga", 0.6667, 0.3333, 0.2163], ["Ga", 0.8333, 0.6667, 0.2163], ["Ga", 0.8333, 0.1667, 0.2163], ["N", 0.1667, 0.6667, 0.2296], ["N", 0.3333, 1.0, 0.2296], ["N", 0.1667, 0.1667, 0.2296], ["N", 0.3333, 0.5, 0.2296], ["N", 0.5, 0.8333, 0.2296], ["N", 0.5, 0.3333, 0.2296], ["N", 0.6667, 0.6667, 0.2296], ["N", 0.8333, 1.0, 0.2296], ["N", 0.6667, 0.1667, 0.2296], ["N", 0.8333, 0.5, 0.2296], ["N", 0.0, 0.8333, 0.2296], ["N", 1.0, 0.3333, 0.2296], ["H", 0.3333, 1.0, 0.2509], ["H", 0.1667, 0.1667, 0.2509], ["H", 0.3333, 0.5, 0.2509], ["H", 0.5, 0.8333, 0.2509], ["H", 0.6667, 0.6667, 0.2509], ["H", 0.6667, 0.1667, 0.2509], ["H", 0.8333, 0.5, 0.2509], ["H", 0.0, 0.8333, 0.2509], ["H", 1.0, 0.3333, 0.2509], ["O", 0.9502, 0.5439, 0.8644], ["O", 0.2345, 0.8349, 0.8191], ["Ga", 0.3706, 0.9538, 0.844], ["O", 0.0077, 0.1755, 0.9232], ["Sn", 0.5656, 0.4504, 0.8913], ["Ga", 0.689, 0.5219, 0.7061], ["O", 0.0054, 0.0006, 0.962], ["O", 0.3496, 0.1483, 0.6243], ["O", 0.1299, 0.4772, 0.8102], ["O", 0.2635, 0.8253, 0.8766], ["Ga", 0.3094, 0.5117, 0.6441], ["Ga", 0.9709, 0.3465, 0.7923], ["Ga", 0.6548, 0.6816, 0.6437], ["O", 0.9473, 0.1591, 0.6703], ["O", 0.6775, 0.5011, 0.9255], ["Ga", 0.7757, 0.148, 0.6852], ["O", 0.8127, 0.4709, 0.7134], ["Ga", 0.3354, 0.0373, 0.9435], ["Sn", 0.7275, 0.0381, 0.8516], ["Ga", 0.8545, 0.6234, 0.8418], ["O", 0.4615, 0.4563, 0.7882], ["Ga", 0.159, 0.1681, 0.9431], ["O", 0.8757, 0.8627, 0.9184], ["Ga", 0.4319, 0.0517, 0.6953], ["Ga", 0.3402, 0.9238, 0.758], ["Ga", 0.617, 0.7922, 0.8021], ["O", 0.8553, 0.2194, 0.8655], ["Ga", 0.0903, 0.8602, 0.8021], ["O", 0.4454, 0.7585, 0.8125], ["O", 0.5115, 0.1191, 0.8207], ["O", 0.9793, 0.1976, 0.775], ["O", 0.6672, 0.694, 0.8245], ["Sn", 0.6593, 0.1496, 0.9379], ["Ga", 0.9573, 0.48, 0.7311], ["O", 0.8889, 0.6768, 0.9637], ["O", 0.6751, 0.9864, 0.663], ["O", 0.201, 0.964, 0.7725], ["O", 0.6545, 0.4916, 0.6675], ["Ga", 0.8169, 0.7818, 0.7437], ["O", 0.751, 0.6036, 0.7614], ["O", 0.5092, 0.5086, 0.623], ["O", 0.4467, 0.6184, 0.9703], ["O", 0.8203, 0.6529, 0.6222], ["Ga", 0.0732, 0.72, 0.881], ["O", 0.1689, 0.1763, 0.7243], ["O", 0.1176, 0.6287, 0.7129], ["Sn", 0.5387, 0.7445, 0.9369], ["Ga", 0.816, 0.5134, 0.7857], ["Ga", 0.5207, 0.6909, 0.7052], ["O", 0.1481, 0.8425, 0.6203], ["O", 0.6485, 0.3209, 0.876], ["O", 0.3853, 0.9101, 0.6696], ["O", 0.9989, 0.4749, 0.9598], ["O", 0.4772, 0.3908, 0.8503], ["Ga", 0.078, 0.7567, 0.6962], ["Ga", 0.9941, 0.3124, 0.9444], ["O", 0.7166, 0.4698, 0.8208], ["Ga", 0.6304, 0.1817, 0.7898], ["O", 0.6102, 0.1172, 0.7069], ["Ga", 0.1832, 0.5077, 0.7034], ["O", 0.1565, 0.4754, 0.6667], ["O", 0.5054, 0.6823, 0.6664], ["O", 0.4185, 0.2054, 0.6818], ["O", 0.3609, 0.0994, 0.8616], ["Ga", 0.9964, 0.1803, 0.7358], ["O", 0.5757, 0.6665, 0.9032], ["O", 0.6474, 0.3368, 0.7721], ["O", 0.868, 0.1611, 0.6208], ["O", 0.4949, 0.0366, 0.9648], ["O", 0.7977, 0.253, 0.8076], ["Sn", 0.4812, 0.3287, 0.6453], ["O", 0.1882, 0.0377, 0.919], ["O", 0.3197, 0.179, 0.9625], ["O", 0.9532, 0.6767, 0.8064], ["O", 0.8152, 0.8254, 0.662], ["O", 0.9535, 0.6541, 0.6675], ["O", 0.6993, 0.3263, 0.9614], ["O", 0.472, 0.0746, 0.915], ["O", 0.3456, 0.3777, 0.6641], ["O", 0.996, 0.8045, 0.8583], ["Ga", 0.0121, 0.8395, 0.9396], ["O", 0.167, 0.365, 0.622], ["O", 0.7034, 0.8591, 0.9616], ["Ga", 0.4268, 0.9017, 0.898], ["O", 0.3897, 0.7761, 0.9254], ["O", 0.3593, 0.6767, 0.6243], ["O", 0.1541, 0.3211, 0.963], ["O", 0.9972, 0.9601, 0.8119], ["O", 0.0423, 0.3668, 0.7253], ["O", 0.4595, 0.9621, 0.6204], ["O", 0.1469, 0.9151, 0.6719], ["Ga", 0.6279, 0.9999, 0.7333], ["Sn", 0.337, 0.3188, 0.7034], ["Ga", 0.9978, 0.3171, 0.6451], ["O", 0.8299, 0.163, 0.9625], ["O", 0.0035, 0.6891, 0.9168], ["Ga", 0.8922, 0.0076, 0.7867], ["O", 0.656, 0.8279, 0.6212], ["O", 0.8144, 0.0936, 0.7225], ["O", 0.6843, 0.6857, 0.7147], ["Ga", 0.5077, 0.8549, 0.6453], ["O", 0.7258, 0.8506, 0.7697], ["O", 0.9788, 0.9811, 0.6225], ["Ga", 0.5649, 0.4399, 0.7618], ["O", 0.9635, 0.9805, 0.7512], ["O", 0.3491, 0.5126, 0.7132], ["O", 0.1817, 0.8763, 0.9601], ["O", 0.2561, 0.7379, 0.7635], ["Sn", 0.2521, 0.6707, 0.8007], ["O", 0.9967, 0.807, 0.7246], ["O", 0.7371, 0.6127, 0.8721], ["Ga", 0.562, 0.5085, 0.8202], ["Ga", 0.3069, 0.9624, 0.6406], ["Ga", 0.9905, 0.9689, 0.851], ["Ga", 0.8386, 0.0048, 0.6448], ["Sn", 0.9825, 0.8256, 0.6444], ["O", 0.3018, 0.9856, 0.7244], ["O", 0.5374, 0.0281, 0.7648], ["O", 0.8454, 0.3248, 0.6678], ["Sn", 0.8491, 0.5093, 0.9386], ["O", 0.5265, 0.9522, 0.8636], ["O", 0.3755, 0.3128, 0.9045], ["O", 0.8436, 0.3369, 0.9168], ["O", 0.9643, 0.4627, 0.6224], ["O", 0.9443, 0.4716, 0.7691], ["Ga", 0.833, 0.3616, 0.8768], ["O", 0.6507, 0.341, 0.6242], ["O", 0.6875, 0.9986, 0.919], ["Sn", 0.8252, 0.4737, 0.6481], ["O", 0.8109, 0.9228, 0.8656], ["O", 0.1157, 0.1298, 0.8651], ["O", 0.5072, 0.8218, 0.7242], ["Ga", 0.524, 0.25, 0.8463], ["Ga", 0.2602, 0.1507, 0.8853], ["Ga", 0.7584, 0.7691, 0.889], ["O", 0.7427, 0.9829, 0.8134], ["Ga", 0.8502, 0.0036, 0.936], ["Ga", 0.1302, 0.9874, 0.7376], ["O", 0.5164, 0.3986, 0.7249]]}, "definitions": "The barrier for holes is the channel's valence edge less the insulator's, and that for electrons is the insulator's conduction edge less the channel's. By our own rule, the glass's valence edge passes over one filled level for every 20 anions, which in oxides usually puts it 0.2 to 0.7 eV under the highest, and with nitrogen can put it further. Its conduction edge passes over up to as many empty levels that are spread over fewer than ten atoms.", "run_times": ["r²SCAN and HSE06 on the channel's crystal (4 atoms): 11 s on 16 vCPUs (Intel Xeon).", "melt, quench and vibrations of the glass with PET-MAD, 6 runs (117 atoms): 2,495 to 3,438 s each on 4 vCPUs (AMD EPYC).", "r²SCAN relaxation of the glass in the DFT code, 6 runs (117 atoms): 201 to 480 s each on 16 vCPUs (AMD EPYC, Intel Xeon).", "levels of the glass in the DFT code, once with HSE06 and twice with dielectric-dependent PBE0, 6 runs (117 atoms): 393 to 730 s each on 16 vCPUs (AMD EPYC, Intel Xeon).", "melt and quench of the insulator on the channel with PET-MAD, 10 runs (307 atoms): 1,195 to 2,405 s each on 16 vCPUs (AMD EPYC, Intel Xeon).", "r²SCAN relaxation of the stack in the DFT code, 10 runs (397 atoms): 407 to 782 s each on 16 vCPUs (AMD EPYC, Intel Xeon)."]}